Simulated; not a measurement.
{"formula": "CaMg2AsN", "space_group": "P4/mmm", "property": "relaxed structure and formation energy", "method": {"name": "r²SCAN", "program": "dft", "known_error": "On compounds other than oxides and halides in our tests, it missed measured formation enthalpies by 0.06 eV per atom and volumes by 1.6% on average. Its competing phases and elements may have used any of our builds. Put on one zero, their energies agreed within 0.13 meV per atom in nine of ten, but about one magnetic run in fifty ended in another state."}, "notes": ["A learned potential took the relaxation's first steps, and DFT finished it. No distortion of lower symmetry was looked for, except any that an order of spins or orbitals brings, so the crystal may be unstable against one.", "The hull is built from a list of measured and predicted phases of these elements, in the same method. Most of those were relaxed by a learned potential and then loosely by DFT, which in a few left the potential's cell as it was.", "The formation energy is relative to fcc Ca, hcp Mg, black As (not its usual form) and N₂ molecules.", "Our list of phases has no other structure of this formula, so none was compared."], "caution": "Some of these results are doubtful; see the notes after them.", "values": {"formation_energy_eV_per_atom": -1.002, "energy_above_hull_meV_per_atom": 92, "cohesive_energy_eV_per_atom": 3.63, "band_gap_eV": 0.46, "gap_is_direct": true, "least_direct_gap_eV": 0.46, "density_g_per_cm3": 3.46, "volume_Å3_per_atom": 17.06, "magnetic_order": "none", "dimensions_of_bonding": 3, "is_polar": false, "nearest_neighbours_Å": {"Mg–N": 2.12, "Ca–N": 2.38, "Ca–As": 3.0}, "neighbours": {"Ca": "2 N at 2.38 Å (180° apart) and 4 As at 3.00 Å [CaN₂As₄ octahedron]", "Mg": "2 N at 2.12 Å (180° apart), 4 Mg at 3.00 Å, 4 Ca at 3.18 Å and 4 As at 3.18 Å [MgN₂As₄ octahedron, uneven bonds, angles 83 to 97°]", "As": "4 Ca at 3.00 Å and 8 Mg at 3.18 Å", "N": "4 Mg at 2.12 Å and 2 Ca at 2.38 Å"}, "lowest_mixture_of_other_formulas": [{"formula": "Mg3N2", "space_group": "Ia-3", "share_of_atoms": 0.5, "formation_energy_eV_per_atom": -0.922, "structure_is_from": "the Materials Project"}, {"formula": "Ca2MgAs2", "space_group": "Cmc2_1", "share_of_atoms": 0.5, "formation_energy_eV_per_atom": -1.267, "structure_is_from": "OQMD"}], "energy_above_that_mixture_meV_per_atom": 92}, "structure": {"cell": {"a": 4.237, "c": 4.75}, "sites": [["Ca", "1a", 0, 0, 0], ["Mg", "2e", 0, 0.5, 0.5], ["As", "1c", 0.5, 0.5, 0], ["N", "1b", 0, 0, 0.5]], "relaxed_in": "r²SCAN", "before_relaxation": {"source": "a calculated one from the Alexandria database", "space_group": "P4/mmm", "cell": {"a": 4.27, "c": 4.794}, "sites": [["Ca", "1a", 0, 0, 0], ["Mg", "2e", 0, 0.5, 0.5], ["As", "1c", 0.5, 0.5, 0], ["N", "1b", 0, 0, 0.5]]}}, "notes_on_the_results": {"notes": ["With a gap as narrow as this crystal's, r²SCAN can put the wrong valley lowest, as it does in Ge.", "Through its 4 As and 2 N, Ca shares faces with 8 Mg, edges with 4 Ca, and corners with 6 Ca (Ca–N/As–Ca 180°) and 16 Mg. Through its 4 As and 2 N, Mg shares faces with 4 Ca and 4 Mg, edges with 4 Mg, and corners with 8 Ca and 14 Mg (Mg–N/As–Mg 124 to 180°).", "No moments survive from a start with parallel spins.", "The band gap is direct, at Γ.", "In r²SCAN, a gap as narrow as this crystal's is often half the real one, or less."]}, "run_times": {"relaxation_and_ground_state": ["The learned potential PET-MAD, first guess at the structure, which DFT may not use (5 atoms): 11 s on 4 vCPUs (Intel Xeon).", "r²SCAN single point, 2 runs (5 atoms): 7 s (96 k-points, spin-polarised) and 8 s (490 k-points) on 4 vCPUs (AMD EPYC).", "r²SCAN relaxation (5 atoms, 200 k-points, 5 steps): 11 s on 4 vCPUs (AMD EPYC).", "r²SCAN single point with band energies, 2 runs (5 atoms, 256 k-points): 6 s (bands at 3 k-points) and 10 s (bands at 153 k-points) on 4 vCPUs (AMD EPYC).", "Together these used 3.5 vCPU-minutes."]}}